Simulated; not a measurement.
{"formula": "CaSn2S4", "space_group": "Pnma", "property": "Bader charges", "method": {"name": "r²SCAN+rVV10, with Bader's analysis of the density", "program": "our DFT code", "known_error": "In our tests on over 100 crystals, our DFT code's and VASP's mean charges of an element differed by 0.01 e in the median, and by about 0.3 e at most, in perchlorates, where our DFT code's match a calculation with all the electrons."}, "notes": ["Sites are numbered by element in the order of the structure's list, and are given only where an element's atoms differ by 0.05 e or more.", "A Bader charge is not an oxidation state: in a salt it's usually smaller, and in an alloy it also counts how the atoms share the space.", "Our own script averages the atoms' charges, and gives any maximum of the density on a bond between two like atoms of a non-metal or metalloid to those atoms.", "The values leave out spin–orbit coupling.", "The remaining notes are on the crystal's structure and ground state.", "The gap in r²SCAN+rVV10 is typically 20 to 30% too narrow, by our tests."], "structure": {"cell": {"a": 13.993, "b": 8.152, "c": 6.644}, "sites": [["Ca", "4c", 0.2277, 0.25, 0.488], ["Sn", "4a", 0, 0, 0], ["Sn", "4c", 0.4026, 0.25, 0.9151], ["S", "4c", 0.0626, 0.25, 0.7213], ["S", "4c", 0.4027, 0.25, 0.2725], ["S", "8d", 0.1734, 0.5225, 0.247]], "relaxed_in": "r²SCAN+rVV10", "starting_structure": "a calculated one from the Open Quantum Materials Database"}, "values": {"mean_charges_e": {"Ca": 1.55, "Sn": 1.36, "S": -1.07}, "charges_of_unlike_sites_e": {"Sn1": 1.13, "Sn2": 1.6, "S1": -1.06, "S2": -1.02, "S3": -1.1}, "mean_basin_volumes_Å3": {"Ca": 13.9, "Sn": 20.9, "S": 33.4}}, "ground_state": {"method": "r²SCAN+rVV10", "program": "our DFT code", "energy_above_hull_meV_per_atom": 79, "magnetic_order": "none"}, "run_times": {"this_property": ["Our DFT code, r²SCAN+rVV10 single point with Bader charges (28 atoms, 48 k-points): 28 s on 16 vCPUs (AMD EPYC)."]}}